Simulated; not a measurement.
{"formula": "BaSrReN3", "space_group": "P6_3/mmc", "property": "effective masses", "method": {"name": "r²SCAN without spin–orbit coupling or phonons, as the bare bands' conductivity masses, averaged over each edge's carriers at 300 K", "program": "The DFT code and BoltzTraP2 26.3.1", "known_error": "In our tests against HSE06 with spin–orbit coupling, r²SCAN's mean masses were 8% off for the electrons of 12 semiconductors and 13% off for the holes of nine, which were mostly too light."}, "notes": ["A carrier's mass is the harmonic mean over directions.", "The distance to the next band is the least at one k-point, among the states within 0.1 eV of the edge.", "Spin–orbit coupling on its heavy atoms can change the masses markedly.", "The remaining notes are on the crystal's structure and ground state.", "The gap in r²SCAN is typically 20 to 30% too narrow, by our tests."], "values": {"electron_mass_mₑ": 1.5, "electron_masses_by_direction_mₑ": {"in the ab plane": 1.3, "along c": 2.8}, "electron_density_of_states_mass_mₑ": 2.6, "effective_density_of_conduction_states_at_300_K_per_cm3": 1.1e+20, "conduction_bottom_at": "Γ", "distance_to_the_next_conduction_band_eV": 0.0, "hole_mass_mₑ": 1.2, "hole_masses_by_direction_mₑ": {"in the ab plane": 25, "along c": 0.4}, "hole_density_of_states_mass_mₑ": 9.2, "effective_density_of_valence_states_at_300_K_per_cm3": 7e+20, "valence_top_at": "H", "distance_to_the_next_valence_band_eV": 0.0}, "structure": {"cell": {"a": 6.351, "c": 7.147}, "sites": [["Ba", "2c", "1/3", "2/3", 0.25], ["Sr", "2a", 0, 0, 0], ["Re", "2d", "1/3", "2/3", 0.75], ["N", "6h", 0.8289, 0.6578, 0.25]], "relaxed_in": "r²SCAN", "starting_structure": "a calculated one from the Alexandria database"}, "ground_state": {"method": "r²SCAN", "program": "dft", "energy_above_hull_meV_per_atom": 0, "magnetic_order": "none"}, "notes_on_the_results": {"notes": ["Two bands meet at the conduction bottom, to within 5 meV.", "Two bands meet at the valence top, to within 5 meV."]}, "run_times": {"this_property": ["r²SCAN single point with band energies, 2 runs (12 atoms, 4×4×4 k-mesh): 11 s (bands at 1 k-point) and 13 s (bands at 32 k-points) on 4 vCPUs (Intel Xeon).", "r²SCAN single point with band energies, 5 runs (12 atoms, 4×4×4 k-mesh): from 6 s (bands at 245 k-points) to 10 s (bands at 320 k-points) on 16 vCPUs (AMD EPYC), summing to 43 s.", "BoltzTraP2, band interpolation and Boltzmann transport (12 atoms, 8 bands, 656 irreducible k-points): 34 s on 4 vCPUs (AMD EPYC).", "Together these used 15 vCPU-minutes."]}}